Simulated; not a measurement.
{"formula": "GdMnO3", "space_group": "Pnma", "property": "magnetic ground state among collinear orders", "method": {"name": "r²SCAN+U (U = 1.7 eV on Mn)", "program": "dft", "known_error": "On oxides and halides with a U in our tests, it told rightly whether a magnet has a net moment or is an antiferromagnet in 158 of 184, missed measured ordered moments by 0.3 μB on average, and gave an order to 10 of 11 that really have none. Its competing phases and elements may have used one too. Put on one zero, their energies agreed within 0.13 meV per atom in nine of ten, but about one magnetic run in fifty ended in another state."}, "notes": ["The moments are spins alone, and a site's is that within a sphere whose radius is about 0.4 of its atom's shortest bond.", "A label such as O2 counts that element's sites, in the structure's order.", "In our tests on oxides, the gap in r²SCAN with a U missed measured ones by 0.5 eV on average, and was about as often too wide as too narrow."], "caution": "Some of these results are doubtful; see the notes after them.", "values": {"magnetic_order": "ferrimagnetic", "kind_of_order_is_decided_in_this_method": true, "net_moment_μB_per_formula_unit": 3.0, "magnetisation_T": 0.6, "site_moments_μB": {"Gd": 6.85, "Mn": -3.35, "O2": -0.05}, "list_of_orders": [{"order": "the ground state's order (spins opposed in none of the Mn–Mn pairs at 3.73 Å, none at 3.96 Å, none of the Gd–Gd pairs at 3.85 Å, none at 4.09 Å and all of the Gd–Mn pairs at 3.09 Å)", "energy_meV_per_magnetic_atom": -11.3}, {"order": "spins opposed in none of the Mn–Mn pairs at 3.73 Å, none at 3.96 Å, half of the Gd–Gd pairs at 3.85 Å, half at 4.09 Å and 3/4 of the Gd–Mn pairs at 3.09 Å", "energy_meV_per_magnetic_atom": -8.9}, {"order": "spins opposed in none of the Mn–Mn pairs at 3.73 Å, none at 3.96 Å, all of the Gd–Gd pairs at 3.85 Å, all at 4.09 Å and half of the Gd–Mn pairs at 3.09 Å", "energy_meV_per_magnetic_atom": -6.4}, {"order": "parallel spins", "energy_meV_per_magnetic_atom": 0}, {"order": "spins opposed in all of the Mn–Mn pairs at 3.73 Å, all at 3.96 Å, all of the Gd–Gd pairs at 3.85 Å, all at 4.09 Å and half of the Gd–Mn pairs at 3.09 Å", "energy_meV_per_magnetic_atom": 20}]}, "structure": {"cell": {"a": 5.855, "b": 7.462, "c": 5.339}, "sites": [["Gd", "4c", 0.079, 0.25, 0.4832], ["Mn", "4a", 0, 0, 0], ["O", "4c", 0.4665, 0.25, 0.6061], ["O", "8d", 0.176, 0.5513, 0.7061]], "relaxed_in": "r²SCAN+U (U = 1.7 eV on Mn)", "starting_structure": "a measured one from the Crystallography Open Database"}, "measured": ["The measured magnetic order of its Gd atoms is antiferromagnetic, quadrupling the 5.9 Å axis, at 1.6 K, by resonant magnetic x-ray scattering, on a single crystal (Feyerherm et al., arXiv:0902.3911, 2009).", "The measured magnetic order of its Mn atoms is antiferromagnetic, in an A-type pattern, at 10 K (quoted by Kida et al., arXiv:0904.4796, 2009).", "A real order can be non-collinear, or repeat over a longer distance than any of the few arrangements that are calculated."], "ground_state": {"method": "r²SCAN+U", "program": "dft", "energy_above_hull_meV_per_atom": 0}, "notes_on_the_results": {"notes": ["By their coarse meshes of k-points, the list's energies can be several meV off.", "Spins are opposed in all of the Gd–Mn pairs at 3.09 Å and in all at 3.22 Å. The pairs of Mn spins that O bridges at over 140° are Mn–O–Mn at 3.73 Å (144°) and 3.96 Å (146°).", "This is the lowest state found from 37 collinear starts. The list's distances and energies, per Gd or Mn atom, are from rougher runs with fewer k-points, on the structure relaxed from parallel spins. With the full k-points, and relaxed only where that promised a gain, this state lies 11.3 meV per Gd or Mn atom below parallel spins. Relaxing this order promised next to no gain, so its structure is the one to which the parallel start relaxed. The list leaves out further states, from −6.1 up.", "The electrons with a U may settle in several states, and this is the lowest that a search found in this cell."]}}